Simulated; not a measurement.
{"formula": "Mg2Pb", "space_group": "Pnma", "property": "relaxed structure and formation energy", "method": {"name": "r²SCAN", "program": "our DFT code", "known_error": "On alloys and other crystals with few anions or none in our tests, it missed measured formation enthalpies by 0.05 eV per atom and volumes by 1.5% on average. Its competing phases and elements may have used any of our builds. Put on one zero, their energies agreed within 0.13 meV per atom in nine of ten, but about one magnetic run in fifty ended in another state."}, "notes": ["A learned potential took the relaxation's first steps, and DFT finished it. No distortion of lower symmetry was looked for, except any that an order of spins or orbitals brings, so the crystal may be unstable against one.", "The values with spin–orbit coupling rest on a further run, with no atom moved. All the others leave it out. In our tests on six compounds, our DFT code and VASP differed by 0.01 eV per atom on average in the coupling's effect on the formation energy.", "The hull is built from a list of measured and predicted phases of these elements, in the same method. Most of those were relaxed by a learned potential and then loosely by DFT, which in a few left the potential's cell as it was.", "Without spin–orbit coupling, which lowers free atoms of Tl, Pb, Bi and Po, the cohesive energy is too high.", "The states at the Fermi level are averaged over about 0.1 eV.", "A label such as Mg1 counts that element's sites, in the structure's order.", "The formation energy is relative to hcp Mg and fcc Pb.", "A real form can lie above another if it is made at high pressure or temperature. DFT can also misrank two forms, as r²SCAN puts rutile above anatase, and hcp Co above bcc."], "structure": {"cell": {"a": 7.619, "b": 4.51, "c": 8.636}, "sites": [["Mg", "4c", 0.0419, 0.25, 0.1691], ["Mg", "4c", 0.1326, 0.25, 0.5541], ["Pb", "4c", 0.2459, 0.25, 0.868]], "relaxed_in": "r²SCAN", "before_relaxation": {"source": "a calculated one from the Materials Project", "space_group": "Pnma", "cell": {"a": 7.653, "b": 4.471, "c": 8.645}, "sites": [["Mg", "4c", 0.0441, 0.25, 0.1736], ["Mg", "4c", 0.1301, 0.25, 0.5575], ["Pb", "4c", 0.2434, 0.25, 0.8704]]}}, "values": {"formation_energy_eV_per_atom": -0.108, "energy_above_hull_meV_per_atom": 65, "cohesive_energy_eV_per_atom": 2.19, "band_gap_eV": 0.0, "states_at_fermi_level_per_eV_per_atom": 0.23, "unenhanced_sommerfeld_coefficient_mJ_per_K2_per_mol_of_atoms": 0.55, "density_g_per_cm3": 5.73, "volume_Å3_per_atom": 24.73, "magnetic_order": "none", "formation_energy_with_spin_orbit_eV_per_atom": -0.128, "band_gap_with_spin_orbit_eV": 0.0, "states_at_fermi_level_with_spin_orbit_per_eV_per_atom": 0.23, "dimensions_of_bonding": 3, "is_polar": false, "nearest_neighbours_Å": {"Mg–Pb": 2.84}, "neighbours": {"Mg1": "5 Pb (1 at 3.03, 2 at 3.16 and 2 at 3.26 Å) and 8 Mg at 3.40 to 3.74 Å", "Mg2": "4 Pb (1 at 2.84, 2 at 2.92 and 1 at 3.02 Å) and 8 Mg at 3.17 to 3.67 Å", "Pb": "9 Mg at 2.84 to 3.26 Å"}, "lowest_mixture_of_other_formulas": [{"formula": "Mg9Pb5", "space_group": "R-3", "share_of_atoms": 0.933, "formation_energy_eV_per_atom": -0.133, "structure_is_by_analogy": true}, {"formula": "Mg", "share_of_atoms": 0.067}], "energy_above_that_mixture_meV_per_atom": 15}, "measured": ["Measured on Mg2Pb (antifluorite, Fm-3m): density 5.1 g/cm³.", "Measured on Mg2Pb (Fm-3m): formation enthalpy -53 kJ/mol, or -0.183 eV/atom.", "Measured on Mg2Pb (fluorite, Fm-3m): formation enthalpy -52.7 kJ/mol (298 K).", "Measured on Mg2Pb (Fm-3m): formation enthalpy -53 kJ/mol.", "Measured on Mg2Pb (Fm-3m): volume 26.38 Å³/atom (293 K, diffraction).", "Measured on Mg2Pb (Fm-3m): volume 26.62 Å³/atom (diffraction)."], "notes_on_the_results": {"notes": ["The crystal lies 65 meV per atom above another structure of this formula, a measured one (COD 8101623) in space group Fm-3m. That structure has a formation energy of −0.173 eV per atom and 26.6 Å³ per atom, and is listed with 3 atoms in its primitive cell. On its own mesh of k-points, that structure's gap is 0.3 eV in r²SCAN (a full calculation, which looks between those k-points, may find it up to 1 eV narrower, or closed).", "The relaxed crystal is itself among the listed phases, one from the Materials Project, and the Materials Project or the COD lists a sample in its space group.", "No moments survive from a start with parallel spins.", "Its electrons could fill whole bands, but these overlap the next by at least 1.22 eV."]}, "run_times": {"relaxation_and_ground_state": ["Our DFT code, r²SCAN single point, 3 runs (12 atoms): from 9 s (108 k-points, light settings) to 18 s (108 k-points, spin-polarised, light settings) on 4 vCPUs (AMD EPYC), summing to 44 s.", "Our DFT code, r²SCAN single point (12 atoms, 320 k-points): 9 s on 16 vCPUs (AMD EPYC).", "Our DFT code, r²SCAN relaxation, 2 runs (12 atoms): 11 s (144 k-points, 5 steps) and 12 s (320 k-points, 3 steps) on 16 vCPUs (AMD EPYC).", "Our DFT code, r²SCAN single point with band energies (12 atoms, 168 k-points, bands at 158 k-points): 10 s on 16 vCPUs (AMD EPYC).", "Our DFT code, r²SCAN single point with density of states (12 atoms, 72 k-points, 576-point k-mesh for the density of states): 10 s on 16 vCPUs (AMD EPYC).", "Our DFT code, r²SCAN+SOC single point with density of states (12 atoms, 72 k-points, 576-point k-mesh for the density of states): 25 s on 16 vCPUs (AMD EPYC).", "Together these used 23 vCPU-minutes."]}}